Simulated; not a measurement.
{"formula": "TlYOSe", "space_group": "P4/nmm", "property": "effective masses", "method": {"name": "r²SCAN+rVV10 without spin–orbit coupling or phonons, as the bare bands' conductivity masses, averaged over each edge's carriers at 300 K", "program": "The DFT code and BoltzTraP2 26.3.1", "known_error": "Our tests don't cover masses that fail their checks, or that are from a gap under 0.1 eV."}, "notes": ["The remaining notes are on the crystal's structure and ground state.", "Without spin–orbit coupling, a narrow gap in r²SCAN+rVV10 of a compound of Sb, Te, Hg or Tl can be too wide as well as too narrow.", "With spin–orbit coupling a gap in r²SCAN+rVV10 is usually too narrow, so it needn't be nearer the real one than the gap without."], "caution": "Some of these results are doubtful; see the notes after them.", "structure": {"origin_choice": 2, "cell": {"a": 3.812, "c": 12.034}, "sites": [["Tl", "2c", 0.25, 0.25, 0.3883], ["Y", "2c", 0.25, 0.25, 0.0935], ["O", "2a", 0.75, 0.25, 0], ["Se", "2c", 0.25, 0.25, 0.754]], "relaxed_in": "r²SCAN+rVV10", "starting_structure": "a calculated one from the Open Quantum Materials Database"}, "values": {"electron_mass_mₑ": null, "hole_mass_mₑ": null}, "ground_state": {"method": "r²SCAN+rVV10", "program": "dft", "energy_above_hull_meV_per_atom": 48, "magnetic_order": "none"}, "notes_on_the_results": {"notes": ["Carrier masses, by BoltzTraP2 on the DFT code's bands in r²SCAN+rVV10 without spin–orbit coupling, whose gap is 1.03 eV. They are averaged over the carriers in all of a band edge's valleys at 300 K, with one relaxation time. Below, k is in the reciprocal axes of the conventional cell. The figures in these notes are only a guide, and aren't given as values.", "Electrons, whose edge lies at a point near k = (0.38, 0.38, 0.5): 0.49 mₑ in the ab plane and 11.4 along c, with a harmonic mean of 0.72. Their band comes within 0.02 eV of that edge at a point near k = (0.4, 0.4, 0). Their density-of-states mass, with all bands and valleys, is 3.41 mₑ. At the edge's own wavevector, the next band lies 0.61 eV higher. Among the states within 0.1 eV of the edge, that vertical distance falls to about 0.19 eV.", "Holes, whose edge lies at a point near k = (0.12, 0.12, 0.5): 0.55 mₑ in the ab plane and 3.33 along c, with a harmonic mean of 0.76. Their band comes within 0.02 eV of that edge at a point near k = (0.1, 0.1, 0.5). Their density-of-states mass, with all bands and valleys, is 2.67 mₑ. At the edge's own wavevector, the next band lies 0.72 eV lower. Among the states within 0.1 eV of the edge, that vertical distance falls to about 0.38 eV.", "The interpolation failed our checks on a uniform k-mesh of 288 points, so these masses are from one of 2,250, with any finer points near the band edges.", "These masses aren't settled, since they fail our usual checks: an interpolated band edge lies 18 meV from the calculated one.", "The remaining notes are on the crystal's structure and ground state.", "The crystal's relaxation began in space group C2 with 8 atoms in the primitive cell, and ended within 0.03 Å of the higher symmetry of space group P4/nmm."]}, "run_times": {"this_property": ["r²SCAN+rVV10 single point with band energies, 4 runs (8 atoms, 50 k-points): from 4 s (bands at 2 k-points) to 10 s (bands at 86 k-points) on 4 vCPUs (AMD EPYC), summing to 23 s.", "r²SCAN+rVV10 single point with band energies, 18 runs (8 atoms, 50 k-points): from 8 s (bands at 241 k-points) to 71 s (bands at 1,628 k-points) on 16 vCPUs, summing to 8.4 min.", "BoltzTraP2, band interpolation and Boltzmann transport (8 atoms, 4 bands, 599 irreducible k-points): 5 s on 4 vCPUs (AMD EPYC).", "BoltzTraP2, band interpolation and Boltzmann transport, 2 runs (8 atoms, 4 bands): 26 s (1,742 irreducible k-points) and 3.5 min (4,896 irreducible k-points) on 32 vCPUs (AMD EPYC).", "Together these used 4.4 vCPU-hours."]}}